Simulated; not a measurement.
{"formula": "InSnF5", "space_group": "Immm", "property": "refractive index and optical absorption", "method": {"name": "r²SCAN by independent particles, moved to HSE06's gap, without excitons, local fields, phonons or spin–orbit coupling", "program": "dft", "known_error": "In our tests on 54 crystals with direct gaps over 1.2 eV, it missed the refractive index measured below the gap by 3% on average, while Abbe numbers were about a quarter too high, and absorption near the edge was often only half the measured."}, "notes": ["The onsets share the error of HSE06's gap. In our tests on 31 oxides and halides of Zn, Cd, Ga, In, Ge, Sn or Sb, HSE06's gap was nearly always narrower than the measured one, by 0.55 eV on average.", "Coordinates of k are in the reciprocal axes of the conventional cell.", "The remaining notes are on the crystal's structure and ground state.", "The gap of a halide in r²SCAN is typically 25 to 35% too narrow, by our tests."], "structure": {"cell": {"a": 4.169, "b": 6.954, "c": 8.656}, "sites": [["In", "2a", 0, 0, 0], ["Sn", "2c", 0.5, 0.5, 0], ["F", "2b", 0, 0.5, 0.5], ["F", "4g", 0, 0.3009, 0], ["F", "4i", 0, 0, 0.2371]], "relaxed_in": "r²SCAN", "starting_structure": "a calculated one from the Alexandria database"}, "values": {"refractive_index_at_long_wavelengths": 1.62, "electronic_permittivity": 2.64, "refractive_index_at_589_nm": 1.66, "refractive_index_at_589_nm_by_polarisation": {"along a": 1.65, "along b": 1.65, "along c": 1.68}, "birefringence_at_long_wavelengths": 0.027, "birefringence_at_589_nm": 0.032, "abbe_number": 24, "onset_of_direct_absorption_at_1_per_μm_eV": 4.86, "onset_above_band_gap_eV": 1.22, "onset_of_direct_absorption_at_10_per_μm_eV": 4.87, "direct_absorption_at_589_nm_per_μm": 0, "efficiency_of_an_ideal_solar_cell_0.5_μm_thick_by_direct_absorption_percent": 0.0}, "ground_state": {"method": "r²SCAN", "program": "dft", "energy_above_hull_meV_per_atom": 81, "magnetic_order": "none"}, "notes_on_the_results": {"notes": ["Every transition is moved up by 0.90 eV, which makes the least direct gap 4.86 eV, as in HSE06. The band gap in HSE06 is 3.64 eV, and without phonons nothing is absorbed between the two.", "The transition across r²SCAN's least direct gap, at a point near k = (0.02, 0.61, 0.29), is allowed: its Kane energy 2|p|²/m is 2.07 eV, as a mean over polarisations (0.00 along a, 4.3 along b and 1.9 along c).", "Some polarisation reaches 1 per μm at 4.86 eV, and at 5.21 eV all of them do, a spread of 0.35 eV. By axis, it is first reached at 5.21 eV along a, 4.86 eV along b and 4.86 eV along c.", "Up to 12 eV, the mean ε₂, smoothed, has peaks of 3.4 at 5.6 eV, 2.1 at 7.0 eV, 2.0 at 8.9 eV and 1.3 at 10.6 eV."]}, "run_times": {"this_property": ["HSE06 single point with band energies (7 atoms, 108 k-points, bands at 5 k-points): 14 s on 16 vCPUs (AMD EPYC).", "r²SCAN single point with independent-particle optics, 2 runs (7 atoms, 144 k-points): 10 s (1 k-point for the optics, 15 empty bands) and 83 s (26 empty bands) on 4 vCPUs (AMD EPYC).", "Together these used 9.9 vCPU-minutes."]}}